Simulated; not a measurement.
{"formula": "BaNiIO6", "space_group": "P312", "property": "effective masses", "method": {"name": "r²SCAN without spin–orbit coupling or phonons, as the bare bands' conductivity masses, averaged over each edge's carriers at 300 K", "program": "The DFT code and BoltzTraP2 26.3.1"}, "notes": ["A carrier's mass is the harmonic mean over directions.", "The distance to the next band is the least at one k-point, among the states within 0.1 eV of the edge.", "The masses are averaged over magnetic domains.", "A density-of-states mass is that of one band with both spins which would hold as many carriers.", "The moments are held in their order, which a real crystal may have lost at 300 K. Another order, even of nearly the same energy, can halve or double a heavy mass.", "Coordinates of k are in the reciprocal axes of the conventional cell.", "The remaining notes are on the crystal's structure and ground state.", "r²SCAN can choose the wrong magnetic order, or give one to a crystal that really has none."], "caution": "Some of these results are doubtful; see the notes after them.", "values": {"electron_mass_mₑ": 4.7, "electron_masses_by_direction_mₑ": {"in the ab plane": 3.9, "along c": 7.8}, "electron_density_of_states_mass_mₑ": 6.4, "effective_density_of_conduction_states_at_300_K_per_cm3": 4.1e+20, "conduction_bottom_at": "near k = (0.43, −0.13, 0.37)", "distance_to_the_next_conduction_band_of_its_spin_eV": 2.18, "distance_to_the_conduction_bottom_of_the_other_spin_eV": 0.94, "hole_mass_mₑ": 5.5, "hole_masses_by_direction_mₑ": {"in the ab plane": 4.3, "along c": 12}, "hole_density_of_states_mass_mₑ": 3.8, "effective_density_of_valence_states_at_300_K_per_cm3": 1.8e+20, "valence_top_at": "Γ", "distance_to_the_next_valence_band_of_its_spin_eV": 0.97, "distance_to_the_valence_top_of_the_other_spin_eV": 0.68}, "structure": {"cell": {"a": 5.107, "c": 5.823}, "sites": [["Ba", "1a", 0, 0, 0], ["Ni", "1d", "1/3", "2/3", 0.5], ["I", "1f", "2/3", "1/3", 0.5], ["O", "6l", 0.3866, 0.0098, 0.6849]], "relaxed_in": "r²SCAN", "starting_structure": "a calculated one from the Materials Project"}, "ground_state": {"method": "r²SCAN", "program": "dft", "energy_above_hull_meV_per_atom": 0, "magnetic_order": "ferromagnetic", "kind_of_order_is_decided_in_this_method": false}, "notes_on_the_results": {"notes": ["The gap of these bands, 0.59 eV, is well under HSE06's, 2.18, but HSE06 can overstate the gaps of such compounds, so either may be the nearer.", "The real crystal may be a metal, without these band edges.", "The remaining notes are on the crystal's structure and ground state.", "The magnetic order is undecided, since the lowest states are too close to rank with confidence.", "A distortion to a lower symmetry strains the crystal by up to 1.7% and shifts atoms by up to 0.07 Å, which is averaged out in the structure that is given.", "Without a U, the gap in r²SCAN of a compound with moments on an open d shell can be several times too narrow."], "on_the_method": {"known_error": "We have no test on magnets or on bands as narrow as its electrons' and holes', whose masses depend strongly on the functional, and whose real carriers often hop as small polarons."}}, "run_times": {"this_property": ["r²SCAN single point with band energies, 5 runs (9 atoms, 300 k-points, spin-polarised): from 21 s (bands at 1 k-point) to 48 s (bands at 320 k-points) on 16 vCPUs (Intel Xeon), summing to 3.0 min.", "BoltzTraP2, band interpolation and Boltzmann transport (9 atoms, 2 bands, 356 irreducible k-points): 5 s on 4 vCPUs (AMD EPYC).", "Together these used 49 vCPU-minutes."]}}